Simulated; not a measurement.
{"formula": "NdB6", "space_group": "Pm-3m", "property": "relaxed structure and ground state", "method": {"name": "PBEsol", "program": "our DFT code", "in_general": "The crystal is relaxed with density functional theory in our DFT code, a plane-wave PAW code, using PBEsol, a GGA functional, with spin. DFT starts from a learned potential's guess (PET-MAD or PET-OMat) where that lies near the starting structure, and from the starting structure too where the guess goes far. A few collinear magnetic orders are tried wherever a moment survives, and the relaxation keeps the starting symmetry unless such an order lowers it. All this is at 0 K, for perfectly ordered crystals, without zero-point energy, spin–orbit coupling, a Hubbard U or long-range dispersion forces.", "caveats": ["Holding 4f in the core can leave false steps in formation energy against La and Lu, which keep it in the valence. We haven't measured them in PBEsol. A frozen 4f shell overstates the lanthanides' contraction. In our r²SCAN tests against measured cells, insulators' volumes were typically 2% too large with Pr or Nd and 1 to 2% too small with Dy to Tm, against 0.5% too large with Y, La or Lu.", "Our PAW files hold the 4f electrons of Nd in the core, as those of a trivalent ion, so its 4f moments and levels are left out unless a method treats that shell by name."]}, "notes": ["Nd is calculated as trivalent, with its 4f electrons held in the core, so their moment and levels are left out. Its PAW file is pslibrary's, regenerated by Quantum ESPRESSO 7.5's atomic code with an added f projector that was set by agreement with VASP.", "Holding 4f in the core can leave false steps in formation energy against La and Lu, which keep it in the valence. We haven't measured them in PBEsol. A frozen 4f shell overstates the lanthanides' contraction. In our r²SCAN tests against measured cells, insulators' volumes were typically 2% too large with Pr or Nd and 1 to 2% too small with Dy to Tm, against 0.5% too large with Y, La or Lu."], "values": {"volume_Å3_per_atom": 9.92, "density_g_per_cm3": 5.0, "formation_energy_eV_per_atom": -0.471, "band_gap_eV": 0.0, "magnetic_order_without_4f_moments": "none"}, "structure": {"cell": {"a": 4.111}, "sites": [["Nd", "1a", 0, 0, 0], ["B", "6f", 0.1995, 0.5, 0.5]], "relaxed_in": "PBEsol", "starting_structure": "a measured one from the Crystallography Open Database", "before_relaxation": {"space_group": "Pm-3m", "cell": {"a": 4.128}, "sites": [["Nd", "1a", 0, 0, 0], ["B", "6f", 0.207, 0.5, 0.5]]}}, "measured": ["Measured at an unlisted temperature: a = 4.128 Å (Blum and Bertaut, Acta Crystallographica 7, 81, 1954; COD 2311004). The relaxed volume is 1.2% smaller. In the measured cell, the relaxed fractional coordinates put every atom within 0.04 Å of its measured place."], "notes_on_the_results": {"notes": ["Relaxed NdB₆: space group Pm-3m, 7 atoms in the primitive cell, 9.92 Å³ per atom, 5.00 g/cm³", "Neighbours: Nd has 24 B at 3.02 Å. B has 5 B (1 at 1.64 and 4 at 1.75 Å) and 4 Nd at 3.02 Å.", "Formation energy: −0.471 eV per atom, from double hcp Nd (space group P6_3/mmc) and α-rhombohedral B (space group R-3m).", "Magnetism: no moments survive from a start with parallel spins. Nd's 4f moment is left out, since its 4f electrons are held in the core.", "Band gap (PBEsol): none, so it is a metal. The density of states at the Fermi level, averaged over about 0.1 eV, is 0.11 per eV per atom."]}, "run_times": {"this_calculation": ["Our DFT code, PBEsol single point, 4 runs (7 atoms): from 1 s (128 k-points, spin-polarised) to 4 s (500 k-points, spin-polarised, light settings) on 4 vCPUs (AMD EPYC), summing to 9 s.", "Our DFT code, PBEsol relaxation (7 atoms, 9×9×9 k-mesh, 4 steps): 11 s on 4 vCPUs (AMD EPYC).", "Our DFT code, PBEsol single point with band energies (7 atoms, 686 k-points, bands at 118 k-points): 2 s on 4 vCPUs (AMD EPYC).", "Together these used 88 vCPU-seconds."]}}